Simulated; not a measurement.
{"formula": "CaVSeO6", "space_group": "P-31c", "property": "band gap and magnetic moments under pressure", "method": {"name": "r²SCAN, from cells of slightly less and more volume with the shape and atoms relaxed, at 0 K", "program": "dft", "known_error": "In our tests of r²SCAN on nine mostly stiff crystals without moments, the gap's dE/d ln V was on average 1.0 eV from the measured one and its dE/dP 7 meV per GPa, though a soft crystal's error per GPa can be many times that, and those tests say nothing of a magnet's slopes."}, "notes": ["The remaining notes are on the crystal's structure and ground state.", "r²SCAN can choose the wrong magnetic order, or give one to a crystal that really has none."], "caution": "Some of these results are doubtful; see the notes after them.", "structure": {"cell": {"a": 4.958, "c": 9.994}, "sites": [["Ca", "2b", 0, 0, 0], ["V", "2c", "1/3", "2/3", 0.25], ["Se", "2d", "2/3", "1/3", 0.25], ["O", "12i", 0.0164, 0.3907, 0.6464]], "relaxed_in": "r²SCAN", "starting_structure": "a calculated one from the Alexandria database"}, "values": {"gap_slope_with_pressure_meV_per_GPa": -2.2, "gap_slope_with_log_volume_eV": 0.24, "least_direct_gap_slope_with_log_volume_eV": 0.34, "log_moment_slope_with_log_volume": 0.17, "hydrostatic_bulk_modulus_GPa": 108}, "ground_state": {"method": "r²SCAN", "program": "dft", "energy_above_hull_meV_per_atom": 140, "band_gap_eV": 0.76, "magnetic_order": "antiferromagnetic"}, "notes_on_the_results": {"notes": ["With 2% less and more volume (steps of 0.02 in ln V), and the shape and atoms relaxed, in the same magnetic order, the pressure changes by +2.26 and −2.05 GPa, which is a bulk modulus of 108 GPa. Each 1% of volume changes a by 0.17% and c by 0.66%.", "The r²SCAN gap changes by −5 meV when squeezed and by +5 meV when stretched, so dE/d ln V is 0.24 eV and dE/dP is −2.2 meV per GPa.", "The least direct gap changes by −7 meV when squeezed and by +7 meV when stretched, so its dE/d ln V is 0.34 eV and its dE/dP is −3.2 meV per GPa.", "The integral of the spin density's size, which is 0.12 μB per atom, changes by −0.35% when squeezed and by +0.34% when stretched, so d ln m/d ln V is 0.17.", "A slope of under 1 eV in the volume is within the method's error, so even its sign is unsure.", "The remaining notes are on the crystal's structure and ground state.", "In its magnetic order, a distortion strains the crystal by up to 0.2%, which is averaged out in the structure that is given.", "Without a U, the gap in r²SCAN of a compound with moments on an open d shell can be several times too narrow."]}, "run_times": {"this_property": ["r²SCAN relaxation in a fixed cell, 9 runs (36 atoms, 100 k-points, spin-polarised): from 47 s (1 step) to 2.0 min (7 steps) on 16 vCPUs (AMD EPYC), summing to 13 min.", "r²SCAN single point with band energies, 3 runs (36 atoms, 100 k-points, spin-polarised): from 42 s (bands at 43 k-points) to 75 s (bands at 77 k-points) on 16 vCPUs (AMD EPYC), summing to 3.0 min.", "Together these used 4.2 vCPU-hours."]}}